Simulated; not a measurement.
{"property": "XPS core-level shifts at a defect", "host": "wurtzite AlN", "formula": "AlN", "space_group": "P6_3mc", "defect": "B on a site of Al next to S on a site of N", "symbol": "B_Al–S_N(+1)", "charge": 1, "series": ["Core-level shifts of B in wurtzite AlN", "Core-level shifts of S in wurtzite AlN", "Core-level shifts of the host's atoms around a guest on a site of Al next to S on a site of N in wurtzite AlN"], "method": "Every value is calculated by DFT, and not measured, in the plane-wave PAW program VASP 6.6.1. The cell has 160 sites, on a lattice from r²SCAN in our DFT code, with one mean-value k-point, a cutoff of 410 eV and the PAW files Al_GW, B_GW, N and S_GW. The start is the lowest state of this charge in an earlier search of many sites, shapes and spins, in r²SCAN and HSE06. Its relaxation is in the meta-GGA r²SCAN, as a closed shell. That state's bonds, charges and core levels are used to choose at most three atoms, within 5.5 Å of the defect. On that structure, r²SCAN, the screened hybrid HSE06 and the GGA PBEsol give each one's binding energy as the difference of two total energies (ΔSCF), without and with a whole core hole. Its electron leaves the cell, the valence electrons relax, and the atoms and the other core electrons are held. The hole has no spin, and there is no spin–orbit coupling. Such an energy holds a constant of the PAW file, so only its shift is given, from a reference in the same supercell. Our own code aligns each cell with the perfect one by its far atoms' core levels, and takes out the potential of a charged defect's images, as Kumagai and Oba's point charges (Phys. Rev. B 89, 195205) in the crystal's calculated static permittivity. Bader charges are from critic2, with the smooth valence density summed in the whole density's basins, so they can differ from all-electron ones. The warm-ups start from neutral atoms' density, which in a charged cell draws a harmless warning from VASP's mixer (BRMIX).", "definitions": "A positive shift is to a higher binding energy. It's that between two peaks of one sample, with one Fermi level, in the limit of few defects. A defect that moves the Fermi level also moves all the peaks together, which isn't counted. A charged defect's own potential is counted, with no screening by free carriers or by a nearby defect of the other sign. The initial-state part is from the Kohn–Sham core level in the ground state, and the screening part is the rest, which is negative where the electrons screen the hole better than at the reference. The final state is the one that an SCF with a closed shell reached, and there are no satellites, widths or intensities. Few atoms lie beside a dilute defect, so a shift doesn't show that its peak could be seen. A small v is a vacancy.", "lab_check": "This method missed its lab check, whose mark was a mean miss of 25%. On 36 shifts of a host's atom with one or two known bonds changed, r²SCAN's mean miss was 0.63 eV, or 56% of the measured shifts' mean size (59% in HSE06 and 52% in PBEsol). Of the 34 that were measured at 0.3 eV or more, it gave 33 the right sign and 1 almost no shift, but it gave the smaller shift of Si–H in silicon the wrong sign. All are lines of O, C, Si, Ge or As, so no metal's line was checked, and none was measured at a lone defect in a bulk crystal. They are of the same bond at a surface, at an interface or in a film, where its strain, screening and charge differ. Our shift was too large in 13 of the 14 where our defect was charged (mostly O–H), and too small in 15 of the 22 where it was neutral. On 6 shifts between two forms of a guest, mostly in heavily doped or implanted samples, r²SCAN's mean miss was 2.55 eV (89%), with every sign right. Most of that miss is from two shifts in SiO₂ between forms of opposite charge, which it made about 2.5 times too large.", "known_error": "In our tests in r²SCAN, a cell about twice as large moved 35 shifts at 16 charged defects by a mean 0.02 eV (1.5% of their mean size) and at most 0.08, and 12 shifts at 6 neutral ones by a mean 0.04 eV (6%) and at most 0.15, at a deep defect in silicon. A cutoff of 600 eV with harder PAW files for the light elements moved 20 shifts by a mean 0.01 eV (0.7%). Like atoms' core levels in the perfect cells differ by up to 0.04 eV, and mostly by under 0.01, so a shift of under 0.1 eV means little. Searching 61 defects again, with three times the random moves, found a lower state at 7 of their 183 stable charges (4%).", "notes": ["In our test on one pair of gas molecules, the frozen core of this PAW file for B made the B 1s shift 7% larger than all-electron ΔSCF's in PySCF.", "In our tests on a few gas molecules, the frozen core of this PAW file for S made S 2p shifts about 6% larger than all-electron ΔSCF's in PySCF.", "In our tests on a few gas molecules, the frozen core of this PAW file for Al put two Al 2p shifts a mean 0.15 eV (12%) off all-electron ΔSCF's in PySCF."], "lines": [{"line": "B 1s", "atom": "B1", "which": "the defect's own B", "neighbours_in_r²SCAN": "3 N at 1.60 Å and 1 S at 2.06 Å", "Bader_charge_in_r²SCAN_e": 2.09, "against": "the line of B_Al(0) in the same crystal", "shift_eV": {"r²SCAN": 0.51, "HSE06": 0.53, "PBEsol": 0.47}, "agreement_between_methods": "The three methods agree on the sign. They span 0.06 eV, or 12% of their mean size.", "parts_in_r²SCAN_eV": {"initial_state": 0.52, "screening": -0.01}, "alignment_and_images_included_in_r²SCAN_eV": 0.47, "reference_sites_in_r²SCAN": [{"neighbours": "4 N at 1.66 to 1.68 Å", "Bader_charge_e": 2.13}]}, {"line": "S 2p", "atom": "S2", "which": "the defect's own S", "neighbours_in_r²SCAN": "1 B at 2.06 Å and 3 Al at 2.23 to 2.26 Å", "Bader_charge_in_r²SCAN_e": -1.57, "against": "the line of S_N(+1) in the same crystal", "shift_eV": {"r²SCAN": -0.14, "HSE06": -0.13, "PBEsol": -0.1}, "agreement_between_methods": "The three methods don't settle the sign, as at least one is within 0.1 eV of zero. They span 0.04 eV, or 32% of their mean size.", "parts_in_r²SCAN_eV": {"initial_state": 0.01, "screening": -0.15}, "alignment_and_images_included_in_r²SCAN_eV": -0.06, "reference_sites_in_r²SCAN": [{"neighbours": "4 Al at 2.21 to 2.26 Å", "Bader_charge_e": -1.68}]}, {"line": "Al 2p", "atom": "Al8", "which": "the Al whose bonds the defect changes most, or one of several such, which is on or near a site of its own, 2.3 Å from the nearest part of the defect", "neighbours_in_r²SCAN": "3 N at 1.85 Å and 1 S at 2.26 Å", "Bader_charge_in_r²SCAN_e": 2.38, "against": "the line of Al in the perfect crystal", "shift_eV": {"r²SCAN": 0.6, "HSE06": 0.63, "PBEsol": 0.58}, "agreement_between_methods": "The three methods agree on the sign. They span 0.05 eV, or 8% of their mean size.", "parts_in_r²SCAN_eV": {"initial_state": 0.69, "screening": -0.09}, "alignment_and_images_included_in_r²SCAN_eV": 0.4, "reference_sites_in_r²SCAN": [{"neighbours": "4 N at 1.89 to 1.90 Å", "Bader_charge_e": 2.4}]}], "structure_in_r²SCAN": {"shape": "One B lies 0.33 Å from a 4-fold site of Al, with 3 N at 1.60 Å and 1 S at 2.06 Å. One S lies on a 4-fold site of N, with 1 B at 2.06 Å, 3 Al at 2.23 to 2.26 Å and 3 N at 2.84 to 2.86 Å. Those two atoms are 2.06 Å apart.", "largest_force_eV_per_Å": 0.01, "triplet_above_the_closed_shell_at_this_structure_and_k_point_eV": 5.27, "nearest_and_most_shifted_atoms": {"columns": "atom, x, y and z (Å from the defect's middle), Bader charge (e), and initial-state shift (eV; Al 2p, B 1s, N 1s and S 2p) from its own site in the perfect crystal, or for one of the defect's own atoms from its reference", "rows": ["B1 0.835 0.482 0.357 +2.09 +0.52", "S2 -0.835 -0.482 -0.357 -1.57 +0.01", "N3 0.635 0.365 1.943 -2.33 +0.94", "N4 2.006 -0.419 -0.268 -2.32 +1.02", "N5 0.643 1.947 -0.268 -2.33 +1.02", "Al6 -0.981 -2.599 0.311 +2.38 +0.65", "Al7 -2.742 0.449 0.312 +2.38 +0.66", "Al8 -0.984 -0.568 -2.612 +2.38 +0.69", "Al9 3.676 0.364 0.246 +2.40 +0.36", "Al10 2.162 3.005 0.241 +2.40 +0.36", "Al11 0.591 2.131 2.688 +2.40 +0.41", "Al12 2.143 -0.555 2.690 +2.40 +0.41", "Al13 -0.955 -0.552 2.648 +2.40 +0.83", "Al14 0.589 2.075 -2.227 +2.40 +0.55", "Al15 2.092 -0.529 -2.228 +2.40 +0.56", "N16 0.592 0.342 -2.933 -2.38 +0.31", "Al17 2.082 -2.315 0.244 +2.40 +0.66"]}, "references": {"B_Al(0)": "One B lies on a 4-fold site of Al, with 4 N at 1.66 to 1.68 Å.", "S_N(+1)": "One S lies on a 4-fold site of N, with 4 Al at 2.21 to 2.26 Å."}, "primitive_cell_Å": ["3.1071 0.0000 0.0000", "-1.5536 2.6908 0.0000", "0.0000 0.0000 4.9789"], "supercell_matrix": [[-4, 0, 0], [1, -2, 2], [2, 5, 0]], "nearest_image_Å": 12.4}, "run_times": ["r²SCAN relaxation in VASP, with core levels and a triplet's single point, 3 runs (160 atoms): 326 to 589 s each on 16 vCPUs (AMD EPYC, Intel Xeon).", "r²SCAN relaxation of the perfect cell in VASP, with core levels (160 atoms): 205 s on 16 vCPUs (AMD EPYC).", "r²SCAN single point in VASP, and its Bader charges in critic2, 4 runs (160 atoms): 215 to 411 s each on 16 vCPUs (AMD EPYC, Intel Xeon).", "r²SCAN single points without a core hole and with each, in VASP, from a semilocal warm-up, 5 runs (160 atoms): 252 to 526 s each on 16 vCPUs (AMD EPYC).", "HSE06 single point without a core hole, in VASP, from a semilocal warm-up, 4 runs (160 atoms): 448 to 627 s each on 16 vCPUs (AMD EPYC, Intel Xeon).", "HSE06 single point with a core hole, in VASP, from a semilocal warm-up, 7 runs (160 atoms): 383 to 641 s each on 16 vCPUs (AMD EPYC).", "PBEsol single points without a core hole and with each, in VASP, from a semilocal warm-up, 5 runs (160 atoms): 89 to 258 s each on 16 vCPUs (AMD EPYC, Intel Xeon).", "PBEsol single point without a core hole, in VASP, from a semilocal warm-up (160 atoms): 59 s on 16 vCPUs (Intel Xeon)."]}